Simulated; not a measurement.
{"formula": "Cs3RhCl7", "space_group": "P4/mbm", "property": "orbital make-up of the electronic states", "method": {"name": "r²SCAN+rVV10, with Löwdin's projections of the states", "program": "our DFT code", "known_error": "In our tests on 61 crystals, our DFT code and VASP agreed within 0.05 eV on a centre and 1 point on a share nine times in ten, but another choice of orbitals often changes a share by 10 to 60% of itself, and typically moves a centre by 0.1 eV, or by 0.3 for an early metal's d and 0.7 for a metal's p."}, "notes": ["Our DFT code projects the states on free atoms' orbitals, made orthogonal by Löwdin's method, and our own script averages over energy, so counts and shares are approximate.", "A shell's centre is the mean energy of the middle 80% of its filled states, over all its element's atoms, and its marks are the means around their 10% and 90% points. Its count includes its share of the bonds, so a formally empty shell has one too.", "Energies are from the valence-band top, and states are counted down to −12 eV, or −17 for Cs 5p and Cl 3p. A shell may have gaps between its marks, so its centre is a mean and needn't be a level. Weight in a distant band can pull a mark far out, and the centre too.", "The shares of the highest filled and the lowest empty state are means over any states that are degenerate with them. Those within 0.3 eV can differ, since a flatter band nearby can outweigh that state.", "The rest of the states lies in shells that aren't named, such as most elements' outer s, or in no orbital, as between the atoms. Most metals' empty p shells aren't projected on, so their neighbours' counts and shares take in part of that weight.", "The empty d shell of Cs isn't projected on, so the other atoms' shares take in part of that weight.", "These states are calculated without spin–orbit coupling, which would split Cs 5p.", "The remaining notes are on the crystal's structure and ground state.", "Without a U, the gap in r²SCAN+rVV10 of a compound with moments on an open d shell can be several times too narrow.", "r²SCAN+rVV10 can choose the wrong magnetic order, or give one to a crystal that really has none."], "caution": "The crystal's structure or ground state is in some doubt; see the notes after the results.", "values": {"filled_shells": {"Cs 5p": {"electrons_per_atom": 6.0, "centre_eV": -6.26, "lower_mark_eV": -6.4, "upper_mark_eV": -5.7}, "Rh 4d": {"electrons_per_atom": 7.3, "centre_eV": -2.96, "lower_mark_eV": -4.7, "upper_mark_eV": -0.3}, "Cl 3p": {"electrons_per_atom": 5.5, "centre_eV": -1.67, "lower_mark_eV": -4.1, "upper_mark_eV": -0.2}}, "shares_within_0.3_eV_of_the_valence_band_top_percent": {"Cl 3p": 84, "Rh 4d": 13, "the rest": 3}, "shares_within_0.3_eV_of_the_conduction_band_bottom_percent": {"Rh 4d": 56, "Cl 3p": 42, "the rest": 2}, "shares_of_the_highest_filled_state_percent": {"Cl 3p": 93, "Rh 4d": 4, "the rest": 3}, "shares_of_the_lowest_empty_state_percent": {"Rh 4d": 57, "Cl 3p": 41, "the rest": 2}}, "structure": {"cell": {"a": 9.82, "c": 7.085}, "sites": [["Cs", "2a", 0, 0, 0], ["Cs", "4h", 0.1793, 0.6793, 0.5], ["Rh", "2d", 0, 0.5, 0], ["Cl", "2b", 0, 0, 0.5], ["Cl", "4g", 0.1692, 0.6692, 0], ["Cl", "8k", 0.3824, 0.8824, 0.23]], "relaxed_in": "r²SCAN+rVV10", "starting_structure": "a calculated one from the Alexandria database"}, "ground_state": {"method": "r²SCAN+rVV10", "program": "our DFT code", "energy_above_hull_meV_per_atom": 32, "magnetic_order": "antiferromagnetic"}, "notes_on_the_results": {"notes": ["The highest energy at which Cs 5p holds most of the states is −6.05 eV, and the next band begins 1.30 eV above that.", "The remaining notes are on the crystal's structure and ground state.", "The ground state leaves out spin–orbit coupling, which is strong on Rh, and can change or remove the moments, and with them the order and any gap."]}, "run_times": {"this_property": ["Our DFT code, r²SCAN+rVV10 single point with density of states (44 atoms, 3×3×3 k-mesh, 150-point k-mesh for the density of states, spin-polarised): 16 min on 16 vCPUs (Intel Xeon)."]}}